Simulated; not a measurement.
{"formula": "AgPuO(PO4)", "space_group": "C2/c", "property": "relaxed structure and formation energy", "method": {"name": "r²SCAN", "program": "dft", "known_error": "On compounds of Pa to Cm in our tests, with or without rVV10, it missed over 50 measured formation enthalpies by 0.07 to 0.08 eV per atom and 147 volumes by 2.2% on average."}, "notes": ["A learned potential took the relaxation's first steps, and DFT finished it. No distortion of lower symmetry was looked for, except any that an order of spins or orbitals brings, so the crystal may be unstable against one.", "The values with spin–orbit coupling rest on a further run, with no atom moved and the spins started along c. All the others leave it out. With Pa to Cm we haven't tested the coupling's effect on the formation energy against measurement, and it can differ much between functionals and between programs.", "The hull is built from a list of measured and predicted phases of these elements, in the same method. Most of those were relaxed by a learned potential and then loosely by DFT, which in a few left the potential's cell as it was.", "In our tests the cohesive energies of 22 transition metals missed by 0.4 eV per atom on average, and a compound carries its elements' errors in proportion.", "In our tests the cohesive energies of Th to Cm missed by up to 1 eV per atom.", "The density takes Pu's mass number as 244.", "A label such as O1 counts that element's sites, in the structure's order.", "Our list of phases has no other structure of this formula, so none was compared.", "A partly filled 5f shell has several states in r²SCAN, and a calculation can end in one that is up to 0.1 eV per atom above the lowest, with another gap and another ranking of the magnetic orders.", "The moments on plutonium are the spins alone, without the orbital moment, which opposes the spin and is usually as large or larger. The real moments on plutonium, and their order, may be quite different, or they may vanish.", "Plutonium has no stable isotope, so this crystal is radioactive.", "r²SCAN can choose the wrong magnetic order, or give one to a crystal that really has none."], "caution": "Some of these results are doubtful; see the notes after them.", "structure": {"cell": {"a": 7.623, "b": 8.902, "c": 7.997, "beta": 117.91}, "sites": [["Ag", "4e", 0, 0.3262, 0.25], ["Pu", "4a", 0, 0, 0], ["P", "4e", 0, 0.6663, 0.25], ["O", "4e", 0, 0.0814, 0.25], ["O", "8f", 0.0658, 0.2349, 0.6317], ["O", "8f", 0.1709, 0.4394, 0.88]], "relaxed_in": "r²SCAN", "before_relaxation": {"source": "a calculated one from the Alexandria database", "space_group": "C2/c", "cell": {"a": 7.7, "b": 8.945, "c": 8.037, "beta": 117.3}, "sites": [["Ag", "4e", 0, 0.3238, 0.25], ["Pu", "4a", 0, 0, 0], ["P", "4e", 0, 0.6644, 0.25], ["O", "4e", 0, 0.0777, 0.25], ["O", "8f", 0.0577, 0.2366, 0.6248], ["O", "8f", 0.1725, 0.4419, 0.873]]}}, "values": {"formation_energy_eV_per_atom": -2.424, "energy_above_hull_meV_per_atom": 35, "cohesive_energy_eV_per_atom": 5.39, "band_gap_eV": 0.89, "gap_is_direct": true, "least_direct_gap_eV": 0.89, "density_g_per_cm3": 6.41, "volume_Å3_per_atom": 14.99, "magnetic_order": "ferromagnetic", "kind_of_order_is_decided_in_this_method": false, "net_moment_μB_per_formula_unit": 4.0, "formation_energy_with_spin_orbit_eV_per_atom": -2.439, "band_gap_with_spin_orbit_eV": 0.87, "dimensions_of_bonding": 3, "is_polar": false, "nearest_neighbours_Å": {"P–O": 1.54, "Pu–O": 2.13, "Ag–O": 2.18}, "neighbours": {"Ag": "7 O (3 at 2.18 to 2.42 and 4 at 2.97 to 3.04 Å)", "Pu": "6 O (2 at 2.13 and 4 at 2.29 Å) [PuO₆ octahedron, angles 86 to 94°]", "P": "4 O (2 at 1.54 and 2 at 1.55 Å)", "O1": "2 Pu at 2.13 Å and 1 Ag at 2.18 Å", "O2": "1 P at 1.54 Å, 1 Pu at 2.29 Å and 2 Ag at 2.97 and 3.04 Å", "O3": "1 P at 1.55 Å, 1 Pu at 2.29 Å and 1 Ag at 2.42 Å"}, "shortest_distances_of_other_pairs_Å": {"Ag–P": 3.03, "Ag–Pu": 3.53, "Pu–Pu": 4.0}, "lowest_mixture_of_other_formulas": [{"formula": "Pu2O(PO4)2", "space_group": "Cmce", "share_of_atoms": 0.542, "formation_energy_eV_per_atom": -2.954, "structure_is_by_analogy": true}, {"formula": "Ag3PO4", "space_group": "C2/c", "share_of_atoms": 0.333, "formation_energy_eV_per_atom": -1.234, "structure_is_by_analogy": true}, {"formula": "PuO2", "space_group": "Fm-3m", "share_of_atoms": 0.125, "formation_energy_eV_per_atom": -3.581, "structure_is_from": "the Materials Project"}], "energy_above_that_mixture_meV_per_atom": 35}, "notes_on_the_results": {"notes": ["Through its 7 O, Ag shares edges with 2 Ag, 4 Pu and 1 P, and corners with 4 P. Through its 6 O, Pu shares edges with 4 Ag, and corners with 2 Pu (Pu–O–Pu 140°) and 4 P. Through its 4 O, P shares an edge with 1 Ag, and corners with 4 Ag and 4 Pu.", "The formation energy is relative to fcc Ag, distorted δ-Pu (not its usual form, antiferromagnetic in r²SCAN, unlike the real metal), black P (measured enthalpies usually start from red P or else from white P, which lies higher) and O₂ molecules.", "The Ag₃PO₄ in the mixture lies 12 meV per atom below a measured form, which is in space group P-43n (COD 1007043).", "The magnetic order is undecided, since the lowest states are too close to rank with confidence.", "The band gap is direct, at the zone-boundary point k = (0.5, 0.5, 0). Both edges of the gap belong to the majority spin. The valence bands are as high at the zone-boundary point k = (0, 1, 0), to within 0.01 eV. r²SCAN puts the filled 5f levels of plutonium too high and the empty ones too low, so the real gap may be much wider than r²SCAN's, as it was by 1.5 to 2 eV in our tests of three dioxides. Here k is in the reciprocal axes of the conventional cell."]}, "run_times": {"relaxation_and_ground_state": ["The learned potential PET-OMat, first guess at the structure, which DFT may not use (16 atoms): 14 s on 4 vCPUs (AMD EPYC).", "r²SCAN single point (16 atoms, 36 k-points, spin-polarised): 82 s on 4 vCPUs (Intel Xeon).", "r²SCAN single point, 17 runs (spin-polarised): from 15 s (16 atoms, 100 k-points, light settings) to 3.2 min (64 atoms, 24 k-points, light settings) on 16 vCPUs, summing to 16 min.", "r²SCAN relaxation (16 atoms, 100 k-points, spin-polarised, 8 steps): 3.5 min on 16 vCPUs (Intel Xeon).", "r²SCAN single point with band energies, 3 runs (16 atoms, spin-polarised): from 18 s (63 k-points, bands at 16 k-points) to 79 s (180 k-points, bands at 42 k-points) on 16 vCPUs, summing to 2.5 min.", "r²SCAN+SOC single point with band energies (16 atoms, 63 k-points, bands at 16 k-points): 94 s on 16 vCPUs (AMD EPYC).", "Together these used 6.3 vCPU-hours."]}}